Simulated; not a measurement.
{"material": "NiSb₂ on Si(110)", "family": "metallic compounds on silicon and germanium", "design": {"semiconductor": "Si", "face": "(110)", "contact": "NiSb2"}, "name": "NiSb₂ on Si(110)", "semiconductor": "Si", "semiconductor_face": "(110)", "contact": "NiSb2", "contact_structure": "relaxed from COD 9012553", "contact_space_group": "Pnnm", "spin": "none, so any magnetic order is left out", "terminating_element": null, "segregated_element": null, "method": "Periodic cells of alternating semiconductor and contact, each with two interfaces and its own orientation of the contact, which takes the strain. The learned potential PET-MAD chose each cell's endings and arrangement. Our DFT code then relaxed all but the semiconductor's middle in r²SCAN (PAW, 480 eV). A barrier joins r²SCAN's Fermi level to the bulk's HSE06 band edges through the electrostatic potential in that middle, with spin–orbit coupling in the valence edge. It and the interface energy are means of the cell's two interfaces. The interface energy is against the bulk semiconductor and the strained contact, whose strain energy is the learned potential's, at the chemical potentials given, which are in the middle of any range that is left free, and against the pure element for any added atoms. That with no reservoir has each cell at the potentials that favour it least, of those that the two crystals allow. A relaxation has settled once its forces are under 0.12 eV/Å and the next step promises under 0.03 eV, or once they are under 0.35 eV/Å and two steps have gained under 0.03 eV.", "check_against_measurements": {"summary": "This method failed its comparison with measurements on such contacts. Against published barriers of 12 compound contacts on Si and Ge, half of them sputtered nitrides and most with one reading, it was 0.30 eV off (root mean square). The difference between two contacts was 0.36 eV off, which is worse than the 0.26 eV of predicting none, and had the right sign in only 7 of 18 pairs that differ by 0.2 eV or more. Three of the nitrides, including the worst miss, had an amorphous layer at the interface, which the calculation lacks, but it fails without them too. SiGe and interface energies are unchecked. So these values are this method's, and aren't known to be a real contact's.", "properties": {}}, "notes": ["with one cell, the barrier is that of the arrangement found, and another search could give a different one", "every interface is clean and at 0 K; the search lets the outer 3 to 4 Å of each crystal mix, which for a reactive metal can take up most or all of the contact, as that may be only 11 Å thick", "the search is short and can miss the lowest arrangement, and the barriers have no image lowering or band bending", "the k-mesh is shifted to leave out the zone's centre, so states at a band's very edge aren't sampled; a negative barrier means that the Fermi level lies in the band, and its size is rough", "VASP supplied the band edges' small steps from the k-mesh to the true extrema, and the spin–orbit shift"], "electron_barrier_eV": 0.82, "hole_barrier_eV": 0.3, "hse06_band_gap_eV": 1.12, "interface_energy_J_per_m2": 0.45, "interface_energy_with_no_reservoir_J_per_m2": 0.45, "values_are": "means over the cells", "cells_without_a_result": 0, "barrier_standard_error_eV": 0.14, "barrier_standard_error_is": "from the 0.14 eV by which such a contact's cells usually scatter", "chemical_potentials_against_the_elements_eV": {"Si": 0.0, "Ni": -0.29, "Sb": -0.15}, "cells": [{"contact_face": "(010)", "contact_strains_percent": [4.7, -0.6], "area_angstrom2": 41.8, "formula": "Ni8Sb16Si52", "electron_barrier_eV": 0.82, "hole_barrier_eV": 0.3, "interface_energy_J_per_m2": 0.45, "k_mesh": [4, 4, 1], "largest_force_eV_per_angstrom": 0.054, "relaxation_settled": true, "thickest_mixed_layer_angstrom": 0.0, "contact_atoms": 24, "contact_atoms_over_3.6_angstrom_from_the_semiconductors": 16, "structure_from_the_learned_potential": {"lattice_angstrom": [[3.846, 5.44, 0.0], [-3.846, 5.44, 0.0], [1.894, 2.707, 37.414]], "species": ["Sb", "Sb", "Sb", "Sb", "Ni", "Ni", "Sb", "Sb", "Si", "Si", "Si", "Si", "Si", "Si", "Si", "Si", "Si", "Si", "Si", "Si", "Si", "Si", "Si", "Si", "Si", "Si", "Si", "Si", "Si", "Si", "Si", "Si", "Si", "Si", "Si", "Si", "Si", "Si", "Si", "Si", "Si", "Si", "Si", "Si", "Si", "Si", "Si", "Si", "Si", "Si", "Si", "Si", "Si", "Si", "Si", "Si", "Si", "Si", "Si", "Si", "Sb", "Sb", "Ni", "Ni", "Sb", "Sb", "Sb", "Sb", "Ni", "Ni", "Sb", "Sb", "Sb", "Sb", "Ni", "Ni"], "cartesian_positions_angstrom": [[-1.91, 6.046, -16.305], [1.937, 6.046, -16.305], [0.013, 8.719, -14.896], [0.013, 3.279, -14.896], [1.937, 7.207, -13.949], [-1.91, 7.207, -13.949], [0.013, 0.249, -13.324], [0.013, 5.688, -13.324], [1.935, 8.121, -11.765], [-1.911, 8.121, -11.765], [0.013, 4.023, -11.369], [0.013, 9.463, -11.369], [-1.914, 6.831, -9.72], [1.932, 6.831, -9.72], [0.008, 5.469, -9.553], [0.008, 10.909, -9.553], [-1.917, 8.164, -7.741], [1.93, 8.164, -7.741], [0.007, 4.088, -7.663], [0.008, 9.527, -7.663], [-1.92, 6.81, -5.791], [1.927, 6.81, -5.792], [-3.844, 5.449, -5.755], [0.003, 5.449, -5.754], [0.0, 9.519, -3.846], [0.0, 4.08, -3.846], [1.923, 2.72, -3.846], [-1.923, 2.72, -3.846], [-1.923, 6.8, -1.923], [1.923, 6.8, -1.923], [-3.846, 5.44, -1.923], [0.0, 5.44, -1.923], [0.0, 9.519, 0.0], [0.0, 4.08, 0.0], [-1.923, 8.159, 0.0], [-1.923, 2.72, 0.0], [-1.923, 6.8, 1.923], [1.923, 6.8, 1.923], [-3.846, 5.44, 1.923], [0.0, 5.44, 1.923], [0.0, 9.519, 3.846], [0.0, 4.08, 3.846], [-1.923, 8.159, 3.846], [-1.923, 2.72, 3.846], [-1.927, 6.808, 5.793], [1.92, 6.808, 5.793], [-3.851, 5.446, 5.754], [-0.004, 5.446, 5.754], [-0.006, 9.521, 7.66], [-0.006, 4.08, 7.66], [1.916, 8.158, 7.745], [-1.93, 8.158, 7.745], [-0.011, 5.452, 9.555], [-0.011, 10.891, 9.556], [-1.933, 6.812, 9.716], [1.913, 6.812, 9.716], [-0.01, 4.002, 11.369], [-0.01, 9.442, 11.37], [1.912, 8.099, 11.765], [-1.934, 8.099, 11.765], [-0.015, 5.673, 13.317], [-0.015, 0.233, 13.317], [1.907, 7.19, 13.944], [-1.939, 7.19, 13.944], [-0.015, 3.264, 14.893], [-0.015, 8.704, 14.893], [1.906, 6.03, 16.301], [-1.94, 6.03, 16.301], [-0.016, 4.482, 17.147], [-0.016, 9.921, 17.147], [-1.939, 2.954, 18.0], [1.908, 2.954, 18.0], [-0.015, 5.675, 19.407], [-0.015, 0.235, 19.407], [1.907, 7.203, 20.262], [-1.939, 7.203, 20.262]]}, "structure_relaxed_in_r2scan": {"lattice_angstrom": [[3.846, 5.44, 0.0], [-3.846, 5.44, 0.0], [1.897, 2.694, 37.496]], "species": ["Sb", "Sb", "Sb", "Sb", "Ni", "Ni", "Sb", "Sb", "Si", "Si", "Si", "Si", "Si", "Si", "Si", "Si", "Si", "Si", "Si", "Si", "Si", "Si", "Si", "Si", "Si", "Si", "Si", "Si", "Si", "Si", "Si", "Si", "Si", "Si", "Si", "Si", "Si", "Si", "Si", "Si", "Si", "Si", "Si", "Si", "Si", "Si", "Si", "Si", "Si", "Si", "Si", "Si", "Si", "Si", "Si", "Si", "Si", "Si", "Si", "Si", "Sb", "Sb", "Ni", "Ni", "Sb", "Sb", "Sb", "Sb", "Ni", "Ni", "Sb", "Sb", "Sb", "Sb", "Ni", "Ni"], "cartesian_positions_angstrom": [[-1.912, 6.088, -16.335], [1.934, 6.088, -16.335], [0.01, 8.766, -14.896], [0.01, 3.326, -14.896], [1.934, 7.21, -13.96], [-1.913, 7.21, -13.96], [0.01, 0.258, -13.292], [0.01, 5.697, -13.292], [1.932, 8.099, -11.751], [-1.915, 8.099, -11.751], [0.008, 4.004, -11.354], [0.008, 9.444, -11.354], [-1.916, 6.812, -9.707], [1.93, 6.812, -9.707], [0.007, 5.454, -9.534], [0.007, 10.894, -9.534], [-1.918, 8.157, -7.741], [1.929, 8.157, -7.741], [0.005, 4.082, -7.652], [0.005, 9.52, -7.651], [-1.92, 6.809, -5.79], [1.926, 6.809, -5.791], [-3.844, 5.444, -5.751], [0.003, 5.444, -5.751], [0.0, 9.519, -3.846], [0.0, 4.08, -3.846], [1.923, 2.72, -3.846], [-1.923, 2.72, -3.846], [-1.923, 6.8, -1.923], [1.923, 6.8, -1.923], [-3.846, 5.44, -1.923], [0.0, 5.44, -1.923], [0.0, 9.519, 0.0], [0.0, 4.08, 0.0], [-1.923, 8.159, 0.0], [-1.923, 2.72, 0.0], [-1.923, 6.8, 1.923], [1.923, 6.8, 1.923], [-3.846, 5.44, 1.923], [0.0, 5.44, 1.923], [0.0, 9.519, 3.846], [0.0, 4.08, 3.846], [-1.923, 8.159, 3.846], [-1.923, 2.72, 3.846], [-1.926, 6.804, 5.787], [1.92, 6.804, 5.787], [-3.85, 5.44, 5.75], [-0.003, 5.44, 5.75], [-0.005, 9.512, 7.646], [-0.005, 4.072, 7.646], [1.918, 8.149, 7.737], [-1.928, 8.149, 7.737], [-0.008, 5.443, 9.527], [-0.008, 10.883, 9.527], [-1.931, 6.8, 9.699], [1.915, 6.8, 9.699], [-0.01, 3.988, 11.342], [-0.01, 9.427, 11.342], [1.913, 8.084, 11.742], [-1.933, 8.084, 11.742], [-0.012, 5.679, 13.28], [-0.012, 0.239, 13.28], [1.911, 7.191, 13.947], [-1.935, 7.191, 13.947], [-0.013, 3.305, 14.88], [-0.013, 8.745, 14.88], [1.91, 6.064, 16.317], [-1.936, 6.064, 16.317], [-0.014, 4.506, 17.158], [-0.014, 9.945, 17.158], [-1.937, 2.953, 18.01], [1.909, 2.953, 18.01], [-0.015, 5.671, 19.464], [-0.015, 0.231, 19.464], [1.908, 7.224, 20.316], [-1.938, 7.224, 20.316]]}}], "run_times": ["structure search with the learned potential PET-MAD, 3 runs (76 to 131 atoms): 333 to 385 s each on 16 vCPUs (AMD EPYC, Intel Xeon).", "r²SCAN relaxation in our DFT code (76 atoms): 72 s on 16 vCPUs (Intel Xeon).", "r²SCAN single point in our DFT code (76 atoms): 142 s on 16 vCPUs (AMD EPYC)."]}